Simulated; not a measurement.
{"step": "Mo(acac)3* + O* → Mo(CH3C(O)CC(CH3)O)(acac)2* + OH*", "covered_by": "O*, 12 in the cell, or 6.8 a nm²", "abbreviations": {"acac": "acetylacetonate, C5H7O2"}, "face": "Mo(110)", "about": "Part of a network of reactions for the thermal atomic layer deposition of Mo on itself. The slab was cut from the crystal at rev-vdW-DF2's lattice (a = 3.149 Å), and is 6.7 Å thick, with its lowest 50% of atoms held. In rev-vdW-DF2's tests of this slab with Cl, CO and an adatom, a finer k-mesh than the energies' moved an energy of adsorption by up to 0.03 eV (1.5%), a wider cell (where the site was the same) by 0.02 eV (0.8%), and more held layers by 0.02 eV (0.9%), where the percentages are of those energies' mean size. ", "method": "Plane-wave PAW DFT in our DFT code. rev-vdW-DF2 made the structures and vibrations, from starts that learned potentials proposed, and r²SCAN+rVV10, optB88-vdW and RPBE are single points on those structures. optB88-vdW is close kin to rev-vdW-DF2, so their agreement shows little. RPBE has no dispersion, so it binds large fragments too weakly, to the slab and to each other. A star marks what is adsorbed. Energies are electronic, with no zero-point energy unless they say so. PET-MAD ran with D3 dispersion. The slab is Mo100, with its lowest 50 atoms held, in a cell of 1.75 nm² by 27.5 Å, with a dipole correction. Its k-mesh is 2×2 shifted for structures and 3×3 for energies, which are extrapolated from a Gaussian smearing of 0.2 eV. Each energy had a search for lower electronic states. rev-vdW-DF2's also tested for a magnet, and the other methods have spin only where it found one. In a bond or a structure the slab's atoms are marked (s) and the layer's (l), and z is from the slab's highest atom under the layer alone. Atoms count as bonded within 1.22 times the sum of their covalent radii plus 0.1 Å, and hollows of different stacking aren't told apart. Wavenumbers are with the slab held still, so by the reduced mass the stretch of a bond to one of its atoms is too low, by up to about half where that atom is much the lighter. The layer is held still too, so the stretch of a heavy atom's bond to one of its light atoms can be several times too low. The layer's copies are spectators, and whatever the equation names is added to them. Every structure has that same count, which stay whole on the slab but are arranged anew, and its energy is taken against the layer alone, as its own search arranged it, which needn't be the lowest way. What is added can squeeze the spectators into the rest of a small cell, which can cost more than on a wide face at this coverage. Only a metal atom that is added, bare or in a complex, may bond to spectators, and not if one of its ligands is their like. Any other bond to one counts as another species, and so as another step. Whether such a layer would form, or last at a process's temperature, isn't tested here. Each reactant and product is at its lowest found, in a cell of its own with the whole layer. But Mo(acac)3* was sought by landing the free molecule, so a lower form may lie behind a barrier. A path may pass through such a form, and the values still count from the given one.", "the_layer_alone_in_rev-vdW-DF2": {"copies_by_their_bonds": {"O to 3 Mo": 12}}, "search": "The learned potential PET-MAD began 18 scans and 40 guesses with the bonds half made, tried tops in 64 further arrangements of the spectators, and refined the lowest. DFT tried 3 of its lowest paths, and a lower one may exist. Moves between sites, of the spectators too, are taken to be faster than the step.", "known_errors": ["Against 15 barriers of small molecules on Ru, Rh, Ir and NiAl, derived from measurements (three are those of functionals that match molecular beams, one of them RPBE), the mean absolute error was 0.41 eV (46% of the mean size) in rev-vdW-DF2, 0.50 (55%) in r²SCAN+rVV10, 0.35 (39%) in optB88-vdW and 0.16 (18%) in RPBE. On average rev-vdW-DF2 put the 7 from the gas 0.56 eV (77%) too low, the 5 splittings on the surface 0.29 eV (31%) too low and the 3 recombinations 0.28 eV (22%) too high. In rev-vdW-DF2, 29 differences between them of over 0.2 eV (0.87 on average) were 58% off, and 86% had the right sign. So rev-vdW-DF2 missed our pass mark (0.2 eV and 25%, with differences under 50% off and 85% right in sign). RPBE met it. Trends between faces are barely tested. No measured case had a halogen, a precursor or a large ligand, or was on Mo or a silicide.", "In all 26 whole reactions that were checked against tabulated enthalpies (of metal halides, carbonyls and RuO₄), all four methods put the way from the gaseous precursor to the film too far uphill, by a mean 1.6 to 1.9 eV a molecule (47% to 57% of the mean size). Their spread doesn't show this error, and how it's shared among the steps is unknown.", "That check is of clean faces. Among spectators only two values were checked, water's binding among O on Ru and CO's barrier to burning among O on Rh (with 0.44 of a layer, against the measured 0.5), and the mean absolute error was 0.18 eV (20% of the mean size) in rev-vdW-DF2, 0.33 (37%) in r²SCAN+rVV10, 0.18 (21%) in optB88-vdW and 0.27 (30%) in RPBE. These are too few for a pass.", "A lower arrangement may exist. A fragment that is no step's reactant has seldom had such a start.", "Of 161 random states and tops on covered faces, a search twice as long from another seed found one lower by over 0.1 eV for 29 (18%), by 1.12 eV at most, and only a higher one for 25. It found one for 1 of the 2 that had none.", "In 14 random cases with no spin in the narrower cells, VASP's r²SCAN+rVV10 gave the saddles' heights over their two ends within 0.008 eV of this program's on average (1.0% of their mean size), and 0.04 eV at worst."], "outcome": "The top is a saddle that was converged on DFT's forces, with a negative curvature along its mode. DFT relaxations from its two sides gave the structures before and after it. Those could stop at 0.05 eV/Å, so either may be a shelf and no true minimum.", "top_above_the_reactants_eV": {"covered": {"rev-vdW-DF2": 2.17, "r²SCAN+rVV10": 2.3, "optB88-vdW": 2.2, "RPBE": 1.95, "range": "0.35 eV, 16% of their mean size (0.13 eV without RPBE)"}, "clean": {"rev-vdW-DF2": 1.73, "r²SCAN+rVV10": 1.79, "optB88-vdW": 1.77, "RPBE": 1.8}}, "rise_of_the_top_from_the_clean_face_eV": {"rev-vdW-DF2": 2.53, "r²SCAN+rVV10": 2.81, "optB88-vdW": 2.4, "RPBE": 2.82, "range": "0.42 eV, 16% of their mean size (0.41 eV without RPBE)", "signs": "agree"}, "rates": {"about": "By transition-state theory, at kT/h over the highest in free energy of the top and the two sides, with no tunnelling, diffusion or count of equivalent paths. Where two fragments meet, a constant is per site, and is to be multiplied by both coverages. The adsorbate's atoms vibrate harmonically on a rigid slab, with imaginary modes and those under 50 cm⁻¹ raised to that, which understates the entropy of what is loosely bound. They leave out the layer's own vibrations and the entropy of its arrangements. The products apart have no energy here, so no rise to them is counted.", "°C": [200, 300, 400], "forward": {"rev-vdW-DF2_zero_point_change_to_the_top_eV": -0.19, "rev-vdW-DF2_prefactor_over_the_top_at_300_°C_per_s": "6.9e+13", "log10_rate_constant_per_s": {"rev-vdW-DF2": [-7.3, -3.5, -0.9], "r²SCAN+rVV10": [-8.7, -4.7, -1.8], "optB88-vdW": [-7.7, -3.9, -1.1], "RPBE": [-5.0, -1.6, 0.8], "range": [3.7, 3.1, 2.6], "range_without_RPBE": [1.4, 1.2, 0.9]}}}, "in_rev-vdW-DF2": {"apart": {"Mo(acac)3*": "Mo to 4 Mo; C to 1 Mo (×5); C to 2 Mo (×2); O to 2 Mo (×2); O to 1 Mo (×3)", "O*": "O to 3 Mo"}, "along_the_path": {"before": {"eV_against_the_top_on_the_structures_mesh": -1.78, "parting_C36–H37_Å": 1.09, "forming_H37–O44_Å": 2.38, "bonded": "Mo to 4 Mo; C to 1 Mo (×4); O to 2 Mo; O to 1 Mo (×4); C to 2 Mo; O to 3 Mo"}, "top": {"eV_against_the_top_on_the_structures_mesh": 0.0, "parting_C36–H37_Å": 1.6, "forming_H37–O44_Å": 1.12, "bonded": "Mo to 4 Mo; C to 1 Mo (×4); O to 2 Mo; O to 1 Mo (×4); C to 3 Mo; H to 1 Mo; O to 3 Mo"}, "after": {"eV_against_the_top_on_the_structures_mesh": -0.24, "parting_C36–H37_Å": 2.93, "forming_H37–O44_Å": 0.97, "bonded": "Mo to 4 Mo; C to 1 Mo (×4); O to 2 Mo; O to 1 Mo (×4); C to 3 Mo; O to 3 Mo"}}, "at_the_top": {"bonds_to_the_slab_Å": {"Mo1–Mo(s)": [2.67, 2.7, 2.87, 2.95], "C6–Mo(s)": [2.17], "O7–Mo(s)": [2.15, 2.17], "C8–Mo(s)": [2.48], "O15–Mo(s)": [2.14], "O29–Mo(s)": [2.29], "C34–Mo(s)": [2.18], "O35–Mo(s)": [2.12], "C36–Mo(s)": [2.31, 2.34, 2.51], "H37–Mo(s)": [2.16], "C38–Mo(s)": [2.34], "O43–Mo(s)": [2.21], "O44–Mo(s)": [2.09, 2.15, 2.25]}, "own_bonds_Å": {"C2–C6": 1.51, "C6–O7": 1.41, "C6–C8": 1.48, "C8–C10": 1.39, "C10–C11": 1.49, "Mo1–O15": 2.07, "C10–O15": 1.33, "C16–C20": 1.5, "Mo1–O21": 2.11, "C20–O21": 1.28, "C20–C22": 1.41, "C22–C24": 1.4, "C24–C25": 1.49, "Mo1–O29": 2.08, "C24–O29": 1.32, "C30–C34": 1.51, "Mo1–O35": 2.04, "C34–O35": 1.43, "C34–C36": 1.51, "C36–C38": 1.44, "C38–C39": 1.5, "Mo1–O43": 2.04, "C38–O43": 1.36}, "bader_charge_e": -2.91, "bader_charges_e": {"Mo1": 1.46, "C2": 0.04, "C6": 0.26, "O7": -1.07, "C8": -0.15, "C10": 0.59, "C11": 0.02, "O15": -1.19, "C16": 0.02, "C20": 0.76, "O21": -1.13, "C22": -0.04, "C24": 0.65, "C25": 0.01, "O29": -1.16, "C30": 0.04, "C34": 0.23, "O35": -1.06, "C36": -0.6, "C38": 0.42, "C39": 0.02, "O43": -1.08, "O44": -1.14}, "work_function_eV": {"the_layer_alone": 5.25, "with_it": 4.0}, "wavenumbers_cm-1": "801i 39 66 76 80 83 91 97 105 111 121 139 145 148 153 165 167 182 193 209 212 215 225 244 249 251 256 266 268 285 290 293 299 307 324 344 365 374 376 383 417 424 429 435 444 447 466 470 495 521 540 556 574 584 622 631 632 655 766 782 786 804 866 872 897 921 940 955 972 991 992 995 1000 1005 1010 1011 1012 1019 1031 1081 1093 1126 1156 1162 1186 1196 1265 1273 1291 1336 1344 1348 1349 1349 1354 1356 1398 1410 1410 1413 1415 1417 1418 1422 1423 1425 1434 1439 1475 1488 1492 1532 2894 2906 2907 2924 2946 2949 2978 2981 2984 3005 3007 3009 3019 3030 3046 3047 3052 3067 3070 3114", "to_the_nearest_spectators_Å": ["H5–O(l) 2.29", "H12–O(l) 2.36", "H27–O(l) 2.37"], "structure_Å": "Mo1 0.00 0.00 1.93; C2 5.46 0.37 3.00; H3 4.90 0.14 3.93; H4 6.20 1.15 3.22; H5 5.97 -0.54 2.68; C6 4.46 0.84 1.97; O7 3.63 -0.14 1.41; C8 3.75 2.09 2.33; H9 4.39 2.85 2.77; C10 2.38 2.26 2.54; C11 1.81 3.34 3.40; H12 1.07 3.94 2.85; H13 1.29 2.86 4.25; H14 2.60 4.01 3.78; O15 1.50 1.43 1.99; C16 0.22 -0.26 6.33; H17 -0.80 -0.64 6.53; H18 0.20 0.82 6.50; H19 0.92 -0.73 7.03; C20 0.57 -0.55 4.90; O21 -0.13 0.08 4.03; C22 1.60 -1.45 4.59; H23 2.13 -1.89 5.43; C24 2.01 -1.87 3.32; C25 3.11 -2.87 3.21; H26 3.57 -3.06 4.18; H27 2.71 -3.82 2.82; H28 3.88 -2.52 2.51; O29 1.45 -1.47 2.20; C30 -3.45 -1.94 3.09; H31 -3.10 -1.45 4.02; H32 -4.55 -1.88 3.06; H33 -3.17 -3.00 3.13; C34 -2.83 -1.28 1.88; O35 -1.41 -1.47 1.90; C36 -3.29 0.13 1.55; H37 -4.88 0.20 1.64; C38 -2.74 1.35 2.08; C39 -3.49 2.37 2.91; H40 -4.56 2.39 2.67; H41 -3.37 2.07 3.97; H42 -3.07 3.38 2.79; O43 -1.39 1.47 2.18; O44 -5.90 0.27 1.18; Mo(s) -0.89 -1.41 -0.16; Mo(s) -1.69 1.29 0.00; Mo(s) 1.70 -1.35 -0.07; Mo(s) 1.08 1.41 -0.11; Mo(s) 3.91 1.42 -0.05; Mo(s) 4.54 -1.26 -0.22; Mo(s) -3.61 -1.40 -0.16; Mo(s) -4.39 1.19 -0.22; Mo(s) -6.33 -1.38 -0.14; Mo(s) -7.16 1.34 -0.09; O(l) 5.83 -2.16 1.06; O(l) 0.51 5.37 1.07; O(l) 3.98 -4.81 1.08"}}, "notes": ["Some of the clean face's values are from a cell of another width."], "run_times": ["a search for a fragment's layers with the learned potential PET-MAD (137 atoms): 3,365 s on 16 vCPUs (AMD EPYC).", "anneals by molecular dynamics, and relaxations with a learned potential, and not DFT (112 atoms): 127 s on one shared H100.", "relaxations with a learned potential, and not DFT (112 atoms): 1 s on one shared H100.", "rev-vdW-DF2 relaxation of a slab in our DFT code, 4 runs (112 atoms): 146 to 372 s each on 16 vCPUs (AMD EPYC, Intel Xeon).", "rev-vdW-DF2 single point on a slab in our DFT code, with a search for lower electronic states, 2 runs (112 atoms): 129 to 618 s each on 16 vCPUs (AMD EPYC, Intel Xeon).", "a search for a fragment's poses with the learned potential PET-MAD (143 atoms): 2,936 s on 16 vCPUs (AMD EPYC).", "a search for a step's saddles with the learned potential PET-MAD, 2 runs (144 to 156 atoms): 1,914 to 2,442 s each on 16 vCPUs (AMD EPYC).", "a search for a fragment's poses among spectators with the learned potential PET-MAD (155 atoms): 2,800 s on 16 vCPUs (AMD EPYC).", "rev-vdW-DF2 search for a saddle and its ends in our DFT code, with the learned potential PET-MAD choosing the steps (156 atoms): 6,733 s on 16 vCPUs (Intel Xeon).", "a run of our DFT code that needed more memory, 2 runs (112 to 156 atoms): 314 to 379 s each on 16 vCPUs (Intel Xeon).", "rev-vdW-DF2 single point on a slab in our DFT code, with a search for lower electronic states, 2 runs (112 to 156 atoms): 742 to 812 s each on 32 vCPUs (AMD EPYC, Intel Xeon).", "r²SCAN+rVV10 single point on a slab in our DFT code, with a search for lower electronic states, 2 runs (112 to 156 atoms): 294 to 683 s each on 16 vCPUs (AMD EPYC, Intel Xeon).", "optB88-vdW single point on a slab in our DFT code, with a search for lower electronic states, 2 runs (112 to 156 atoms): 149 to 198 s each on 16 vCPUs (AMD EPYC).", "RPBE single point on a slab in our DFT code, with a search for lower electronic states, 2 runs (112 to 156 atoms): 143 to 298 s each on 16 vCPUs (AMD EPYC, Intel Xeon).", "rev-vdW-DF2 force constants of an adsorbate by finite differences in our DFT code, 8 runs (156 atoms): 1,595 to 6,272 s each on 16 vCPUs (AMD EPYC, Intel Xeon)."]}